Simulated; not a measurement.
{"reaction": "SiF(NMe2)3 → Si(NMe2)3 + F", "what": "Loss of F from tris(dimethylamino)fluorosilane as a radical, in the gas", "ligands": {"NMe2": "dimethylamido"}, "about": "Each species is calculated as one uncharged molecule in vacuum, in its lowest form found, whatever its form in a real solid, liquid or vapour. Molecules are chosen to fill series, and some have never been made.", "series": ["Loss of F from MF(NMe2)3 as a radical, in the gas", "Loss of X from Si(NMe2)3X as a radical, in the gas", "Loss of F from SiFZ3 as a radical, in the gas", "Loss of F from SiFₙ(NMe2)₄₋ₙ as a radical, in the gas"], "method": {"program": "The DFT code, in Gaussian basis sets, with all electrons and scalar relativity (X2C).", "structures": "Shapes, conformers and spins were searched with the learned potential OrbMol-v2. The lowest few of each spin were then relaxed in PBE0-D3(BJ), which also gave the harmonic vibrations. That used x2c-TZVPPall on C and H, and the energies' basis on other atoms.", "energies": "Single points on those structures, each with a search for lower electronic states, in x2c-TZVPPall (quadruple zeta from K on) with added diffuse functions, and with no counterpoise correction. Open shells are unrestricted, and so is a singlet where that lowers it. Each species has the spin that is lowest in ωB97M-V, which is the main method. ωB97M(2) is a double hybrid.", "CCSD(T)": "On restricted Hartree–Fock orbitals, in x2c-TZVPPall, plus MP2's change on going to x2c-QZVPPall with added diffuse functions. Hf to Hg instead have cc-pwCVTZ-PP and cc-pwCVQZ-PP, with core potentials. The valence is correlated, with any shells just under it, and the rest is frozen. It isn't extrapolated to a complete basis.", "thermal_terms": "An ideal gas at 1 bar, of rigid rotors with PBE0-D3(BJ)'s unscaled harmonic vibrations. The entropy of modes under about 100 cm⁻¹ is damped by Grimme's formula. Only one conformer counts, so entropies and free energies of floppy molecules are rough. All the methods share these terms, and the spin–orbit shift.", "charges_and_bond_orders": "Intrinsic charges and spin populations come from the DFT code's own form of intrinsic atomic orbitals, and bond orders are Wiberg–Mayer indices in similar orbitals.", "spin_orbit_coupling": "Only degenerate radicals' first-order lowering is counted, from their PBE0 orbitals, or for a free atom from the DFT code's built-in PBE atom."}, "check_against_measurements": "On 36 measured main-group bond enthalpies (nearly all to H, halogens or alkyls, and none of them to Ga or In), ωB97M-V is off by a mean of 10 kJ/mol (3.1%), and passes the marks that were set beforehand. Its changes between like molecules are 18% off, and 40 of the 40 clear ones have the right sign. The other methods' mean errors are PBE0-D3(BJ) 4.7% on 39, r²SCAN-D4 5.4% on 39, ωB97M(2) 3.3%, CCSD(T) 3.3% on 38. Cases that the two ωB97M functionals were probably fitted to don't count for those.", "check_of_the_search": "Of 139 random reactions that were searched again, with 2.5 times the effort and other random starts, 0 of 263 species and 2 of 32 saddles came out over 4 kJ/mol lower. The largest fall in a barrier was 41 kJ/mol (13%). The reaction enthalpies moved by a mean of 0.1 kJ/mol (0.04%). That leaves out 1 whose repeat hadn't ended.", "products_less_reactants": {"enthalpy_at_298_K_kJ_per_mol": {"ωB97M-V": 686.5, "PBE0-D3(BJ)": 653.4, "r²SCAN-D4": 660.7, "ωB97M(2)": 678.6, "CCSD(T)": 681.4}, "agreement": "The 5 values agree on its sign. They span 33 kJ/mol, or 5% of ωB97M-V's.", "its_parts_kJ_per_mol": {"ωB97M-V electronic energy": 695.3, "spin–orbit shift": -1.7, "PBE0-D3(BJ) zero-point energy": -11.2, "heating to 298 K": 4.1}, "PBE0-D3(BJ)_entropy_at_298_K_J_per_mol_K": 152, "ωB97M-V_Gibbs_energy_at_1_bar_kJ_per_mol": {"298 K": 641, "500 K": 610, "700 K": 579}, "D3(BJ)_dispersion's_part_of_PBE0's_value_kJ_per_mol": 4.6}, "the_broken_bond_in_PBE0-D3(BJ)": {"ligand": "F", "distances_Å": {"Si–F": 1.608}, "bond_order": 0.62, "relaxed_force_constant_N_per_m": 464, "ligand's_intrinsic_charge_e": -0.57, "ligand's_Bader_charge_e": -0.87, "electronic_energy_to_part_the_unrelaxed_fragments_kJ_per_mol": 667, "their_relaxation_afterwards_kJ_per_mol": {"the rest": -6, "the ligand": 0}}, "ceilings_on_the_rate": {"method": "A rough ceiling, as no path was searched: the equilibrium constant, times the rate at which the two products would rejoin if every collision of hard spheres 5 Å across did so, and at most kT/h. A barrier to rejoining, a change of spin or the need to line up makes the real rate lower, perhaps by powers of ten. It's the forward rate alone, in the high-pressure limit, so a small molecule at a reactor's pressure can be far slower, and a surface far faster. The rates aren't checked against measurements, and an error of 10 kJ/mol changes one 8-fold at 300 °C. The methods share their entropies, whose error can be tenfold too, and isn't in the spread.", "200 °C": {"log10_of_the_rate_per_s": {"ωB97M-V": -57.8, "PBE0-D3(BJ)": -54.2, "r²SCAN-D4": -55.0, "ωB97M(2)": -57.0, "CCSD(T)": -57.3}, "spread_across_methods_in_powers_of_ten": 3.6, "in_ωB97M-V": {"set_by": "the products' parting", "ΔH_kJ_per_mol": 687, "log10_of_the_prefactor_of_exp(−ΔH/RT)_per_s": 18.0}}, "300 °C": {"log10_of_the_rate_per_s": {"ωB97M-V": -44.6, "PBE0-D3(BJ)": -41.6, "r²SCAN-D4": -42.3, "ωB97M(2)": -43.9, "CCSD(T)": -44.2}, "spread_across_methods_in_powers_of_ten": 3.0, "in_ωB97M-V": {"set_by": "the products' parting", "ΔH_kJ_per_mol": 688, "log10_of_the_prefactor_of_exp(−ΔH/RT)_per_s": 18.0}}, "400 °C": {"log10_of_the_rate_per_s": {"ωB97M-V": -35.4, "PBE0-D3(BJ)": -32.8, "r²SCAN-D4": -33.4, "ωB97M(2)": -34.7, "CCSD(T)": -35.0}, "spread_across_methods_in_powers_of_ten": 2.6, "in_ωB97M-V": {"set_by": "the products' parting", "ΔH_kJ_per_mol": 688, "log10_of_the_prefactor_of_exp(−ΔH/RT)_per_s": 18.0}}}, "species": [{"species": "SiF(NMe2)3", "name": "tris(dimethylamino)fluorosilane", "formula": "C6H18FN3Si", "spin": "singlet", "starts_relaxed": {"by the learned potential": 32, "by DFT, until clearly higher": 3}, "in_PBE0-D3(BJ)": {"bonds_to_the_centre": [{"ligand": "F", "count": 1, "distances_Å": {"Si–F": 1.608}, "bond_order": 0.62, "relaxed_force_constant_N_per_m": 464, "ligand's_intrinsic_charge_e": -0.57}, {"ligand": "NMe2", "count": 3, "distances_Å": {"Si–N": 1.701}, "bond_order": 0.84, "relaxed_force_constant_N_per_m": 456, "ligand's_intrinsic_charge_e": -0.36}], "angles_degrees": {"F–Si–N": [107], "N–Si–N": [112]}, "centre's_charge_e": {"intrinsic": 1.64, "Bader": 3.2}, "dipole_moment_D": 1.85, "highest_filled_level_eV": -6.4, "orbital_gap_eV": 6.12, "zero_point_energy_kJ_per_mol": 661.3, "entropy_at_298_K_J_per_mol_K": 517, "strongest_harmonic_infrared_bands_[cm⁻¹,km/mol]": [[1033, 424], [1248, 227], [1346, 210], [2982, 480], [3021, 271]], "atoms_Å": "Si 0.000 0.000 0.000; F 1.082 1.160 0.265; C 1.233 -1.509 1.934; N 0.664 -1.442 0.611; C 0.563 -2.716 -0.049; H 1.301 -0.512 2.372; H 2.245 -1.931 1.908; H 0.631 -2.134 2.608; H -0.075 -3.417 0.508; H 0.140 -2.594 -1.046; H 1.549 -3.187 -0.154; C 0.868 -0.129 -2.601; N -0.241 -0.073 -1.682; C -1.526 -0.254 -2.303; H 0.779 0.643 -3.375; H 1.810 0.035 -2.076; H 0.930 -1.102 -3.110; H -1.710 0.514 -3.065; H -2.319 -0.186 -1.558; H -1.608 -1.232 -2.798; C -1.977 1.771 0.700; N -1.417 0.449 0.828; C -2.244 -0.470 1.561; H -1.296 2.425 0.154; H -2.155 2.222 1.684; H -2.937 1.759 0.164; H -1.758 -1.443 1.633; H -3.223 -0.615 1.081; H -2.432 -0.108 2.580"}}, {"species": "Si(NMe2)3", "name": "tris(dimethylamido)silicon", "formula": "C6H18N3Si", "spin": "doublet", "⟨S²⟩_in_ωB97M-V": 0.752, "starts_relaxed": {"by the learned potential": 32, "by DFT, until clearly higher": 1}, "in_PBE0-D3(BJ)": {"bonds_to_the_centre": [{"ligand": "NMe2", "count": 3, "distances_Å": {"Si–N": 1.728}, "bond_order": 0.89, "relaxed_force_constant_N_per_m": 370, "ligand's_intrinsic_charge_e": -0.33}], "angles_degrees": {"N–Si–N": [108, 110]}, "centre's_charge_e": {"intrinsic": 1.02, "Bader": 2.32}, "centre's_intrinsic_spin_population": 0.68, "dipole_moment_D": 0.96, "highest_filled_level_eV": -4.45, "orbital_gap_eV": 3.3, "zero_point_energy_kJ_per_mol": 650.1, "entropy_at_298_K_J_per_mol_K": 510, "strongest_harmonic_infrared_bands_[cm⁻¹,km/mol]": [[1016, 439], [1243, 182], [1325, 171], [2982, 630], [3016, 274]], "atoms_Å": "Si 0.000 0.000 0.000; C -2.294 -1.256 -1.024; N -1.234 -1.208 -0.052; C -1.082 -2.426 0.703; H -3.261 -1.434 -0.537; H -2.355 -0.309 -1.560; H -2.146 -2.060 -1.758; H -0.238 -2.343 1.391; H -0.901 -3.293 0.054; H -1.980 -2.638 1.297; C 0.064 0.941 -2.590; N -0.280 1.191 -1.214; C -0.769 2.521 -0.964; H -0.813 1.019 -3.247; H 0.477 -0.064 -2.700; H 0.816 1.653 -2.955; H -0.973 2.652 0.098; H -1.700 2.715 -1.516; H -0.042 3.284 -1.272; C 1.098 1.516 2.009; N -0.021 0.727 1.562; C -1.047 0.552 2.556; H 1.855 1.578 1.225; H 1.572 1.080 2.899; H 0.791 2.539 2.265; H -0.662 0.051 3.454; H -1.862 -0.047 2.151; H -1.459 1.520 2.874"}}, {"species": "F", "name": "fluorine atom", "formula": "F", "smiles": "[F]", "spin": "doublet", "⟨S²⟩_in_ωB97M-V": 0.752}], "run_times": ["search over shapes, conformers and spins, with the learned potential OrbMol-v2, 2 runs (28 to 29 atoms): 108 to 125 s each on 4 vCPUs (AMD EPYC).", "PBE0-D3(BJ) relaxations and vibrations, in the DFT code, 2 runs (28 to 29 atoms): 95 to 98 s each on 16 vCPUs (AMD EPYC).", "single points in four functionals, with PBE0's charges and bond orders, in the DFT code, 2 runs (28 to 29 atoms): 55 to 71 s each on 16 vCPUs (AMD EPYC).", "PBE0-D3(BJ) relaxations and vibrations, in the DFT code (1 atoms): 4 s on 4 vCPUs (AMD EPYC).", "single points in four functionals, with PBE0's charges and bond orders, in the DFT code (1 atoms): 3 s on 4 vCPUs (AMD EPYC).", "CCSD(T) in a triple-zeta basis, and MP2 in a quadruple-zeta one, in the DFT code (29 atoms): 42 s on one H100.", "CCSD(T) in a triple-zeta basis, and MP2 in a quadruple-zeta one, in the DFT code (28 atoms): 60 s on one H200.", "CCSD(T) in a triple-zeta basis, and MP2 in a quadruple-zeta one, in the DFT code (1 atoms): 4 s on 4 vCPUs (AMD EPYC).", "PBE0-D3(BJ) single points of the two unrelaxed fragments, in the DFT code (28 atoms): 9 s on 8 vCPUs (AMD EPYC)."]}